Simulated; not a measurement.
{"material": "amorphous Al₀.₈Zr₀.₂O₁.₆ on Si", "family": "amorphous insulators on silicon, germanium and other cubic channels", "design": {"channel": "Si", "host": "Al", "guest": "Zr", "share": 0.2, "nitrogen": 0}, "what": "one cell of amorphous Al₀.₈Zr₀.₂O₁.₆", "formula": "Al36Zr9O72", "method": "Quenched from the melt with the learned potential PET-MAD, which also gave the vibrations, and relaxed with its cell in r²SCAN (our DFT code). The gap with vibrations is from one snapshot, so its difference from the gap at rest is noisy. A gap is at Γ. It passes over one filled level for every 20 anions, and up to as many empty ones that are spread over fewer than ten atoms. Our DFT code is version 0.2.0, and VASP is version 6.6.1, in our patched build r10. PET-MAD gives forces in two ways, as the gradient of its energy and by a quicker direct prediction, which needn't agree with it. This cell was quenched with the gradient, and the glasses in the method's own check against measurements with the direct forces. The optical permittivity is from r²SCAN in VASP.", "check_against_measurements": {"summary": "This method failed its check, against internal photoemission from one group on 12 channels and photoemission from seven groups on silicon. Between channels, a change in the insulator's conduction edge over the channel's valence edge was 0.68 eV off (root mean square), where 0.5 was allowed and predicting no change gives 0.70. A change of insulator was 0.69 eV off for electrons, against 0.64, and 0.87 for holes, against 0.92. Without silica, both were about twice as far off as predicting no change. Against internal photoemission, the conduction edges of insulators other than silica lay 0.5 eV too low on silicon, on average, and 0.5 eV too high on germanium. Barriers for holes were 0.7 eV too high on average, and Al₂O₃'s and HfO₂'s on silicon 0.9 to 2.3 eV too high. Nine of the alloy channels weren't compared, SiGe among them. The channel's gap, which the barrier for electrons subtracts, is unchecked, as are the density, the permittivity and the bonds.", "properties": {}}, "caveats": ["By our own rule, a cell is partly crystallised if its cations' strongest Bragg peak is over half a perfect crystal's. Glassy ones have 0.15 to 0.4 of it, and some lie between.", "The hybrid's gaps of these glasses can miss those of real films by about 2 eV either way. Silica's is 9.9 eV against a measured 8.9 (Afanas'ev and Stesmans, 2000)."], "quench_ps": 14.4, "partly_crystallised": false, "density_g_cm3": 3.552, "optical_permittivity_zz": 3.06, "gap_ev": {"r2scan": 4.706, "hse06": 5.824, "dielectric_dependent_pbe0": 7.338, "dielectric_dependent_pbe0_with_vibrations": 7.202}, "cations": {"Al": {"anions_around": 4.5, "median_bond_angstrom": 1.802}, "Zr": {"anions_around": 6.333, "median_bond_angstrom": 2.15}}, "largest_force_left_ev_angstrom": 0.022, "structure_from_learned_potential": {"lattice_angstrom": [[11.148, 0.0, 0.0], [0.0, 11.148, 0.0], [0.0, 0.0, 11.148]], "sites_fractional": [["O", 0.7893, 0.7497, 0.0174], ["Al", 0.0323, 0.0281, 0.9567], ["O", 0.5297, 0.3238, 0.7961], ["O", 0.9888, 0.5115, 0.6903], ["Al", 0.0707, 0.8846, 0.1964], ["O", 0.0919, 0.181, 0.9774], ["Al", 0.4423, 0.1975, 0.7519], ["O", 0.885, 0.3589, 0.8857], ["O", 0.9522, 0.0828, 0.4998], ["Al", 0.8691, 0.8807, 0.7515], ["O", 0.5592, 0.8528, 0.6234], ["O", 0.7242, 0.1828, 0.811], ["O", 0.0193, 0.0135, 0.1128], ["O", 0.1711, 0.7487, 0.2789], ["O", 0.3916, 0.672, 0.6107], ["O", 0.156, 0.1089, 0.5924], ["O", 0.7656, 0.9435, 0.1795], ["O", 0.4952, 0.3814, 0.0989], ["Al", 0.2412, 0.127, 0.2547], ["Al", 0.1011, 0.8419, 0.7745], ["O", 0.308, 0.1648, 0.8319], ["O", 0.7099, 0.2687, 0.5674], ["O", 0.1544, 0.3014, 0.4751], ["O", 0.7522, 0.9674, 0.67], ["O", 0.3986, 0.2262, 0.6027], ["Al", 0.1147, 0.5861, 0.6336], ["Zr", 0.4883, 0.6763, 0.2056], ["O", 0.8024, 0.7449, 0.6727], ["Al", 0.7448, 0.1071, 0.1663], ["Al", 0.2732, 0.8535, 0.3489], ["O", 0.3832, 0.8291, 0.2242], ["Al", 0.3367, 0.6987, 0.7547], ["O", 0.6212, 0.6928, 0.4853], ["Al", 0.6316, 0.3942, 0.2215], ["Al", 0.4454, 0.9384, 0.1347], ["O", 0.9364, 0.3317, 0.443], ["O", 0.6766, 0.0464, 0.0163], ["Al", 0.7032, 0.8087, 0.5651], ["O", 0.148, 0.3743, 0.8157], ["Zr", 0.169, 0.6072, 0.1574], ["O", 0.4892, 0.0457, 0.7679], ["O", 0.2202, 0.4306, 0.2278], ["O", 0.189, 0.5646, 0.4971], ["Al", 0.874, 0.6123, 0.6155], ["O", 0.5727, 0.1078, 0.4728], ["Al", 0.4575, 0.0382, 0.3974], ["O", 0.3543, 0.5813, 0.1303], ["Al", 0.4754, 0.7662, 0.5115], ["O", 0.2055, 0.9725, 0.2503], ["Al", 0.6091, 0.947, 0.7396], ["Al", 0.7355, 0.5884, 0.0132], ["O", 0.7766, 0.4787, 0.6277], ["O", 0.5717, 0.5383, 0.2711], ["O", 0.7521, 0.9003, 0.441], ["O", 0.1442, 0.8697, 0.4615], ["Al", 0.0712, 0.9821, 0.5464], ["Al", 0.2105, 0.2599, 0.9082], ["O", 0.9518, 0.8339, 0.3024], ["O", 0.3836, 0.5576, 0.8481], ["O", 0.4162, 0.7942, 0.8596], ["O", 0.437, 0.4449, 0.5124], ["O", 0.2505, 0.8382, 0.7277], ["Al", 0.4939, 0.2081, 0.1903], ["Zr", 0.5056, 0.455, 0.9279], ["O", 0.3675, 0.9911, 0.014], ["O", 0.4021, 0.8999, 0.4445], ["O", 0.8517, 0.6224, 0.4496], ["Zr", 0.3285, 0.9694, 0.8485], ["O", 0.897, 0.5624, 0.9973], ["O", 0.0358, 0.5574, 0.2852], ["Al", 0.3369, 0.3876, 0.1322], ["Al", 0.5452, 0.7658, 0.937], ["Al", 0.7101, 0.8908, 0.0374], ["O", 0.9732, 0.776, 0.8436], ["O", 0.0063, 0.92, 0.675], ["O", 0.9494, 0.2682, 0.6755], ["O", 0.7043, 0.7172, 0.2634], ["O", 0.9813, 0.3494, 0.1465], ["O", 0.0544, 0.7648, 0.0883], ["Al", 0.2641, 0.1981, 0.5241], ["Al", 0.8019, 0.3856, 0.4999], ["Al", 0.6974, 0.6004, 0.375], ["Zr", 0.7645, 0.0829, 0.4838], ["O", 0.4899, 0.0513, 0.2371], ["O", 0.1453, 0.9536, 0.8836], ["O", 0.573, 0.6258, 0.0099], ["Zr", 0.034, 0.7039, 0.4052], ["O", 0.6801, 0.4861, 0.8789], ["O", 0.6521, 0.86, 0.8685], ["O", 0.8921, 0.999, 0.8833], ["O", 0.14, 0.5664, 0.9911], ["O", 0.7401, 0.4549, 0.1121], ["O", 0.0172, 0.6993, 0.5857], ["O", 0.8589, 0.1738, 0.0629], ["Al", 0.9471, 0.7115, 0.986], ["Al", 0.0219, 0.2238, 0.5436], ["Al", 0.7886, 0.1128, 0.93], ["Al", 0.997, 0.3774, 0.7728], ["O", 0.3247, 0.1313, 0.3932], ["O", 0.5062, 0.3058, 0.3154], ["O", 0.6469, 0.2339, 0.1627], ["O", 0.5575, 0.8378, 0.0808], ["O", 0.1029, 0.2001, 0.2521], ["O", 0.1971, 0.6158, 0.7604], ["O", 0.7846, 0.1279, 0.3217], ["Al", 0.7919, 0.8436, 0.2955], ["Al", 0.2282, 0.5053, 0.8788], ["O", 0.2996, 0.3778, 0.9746], ["O", 0.3356, 0.2206, 0.1603], ["Al", 0.8807, 0.4099, 0.0417], ["Zr", 0.5365, 0.306, 0.487], ["Al", 0.3482, 0.5698, 0.4931], ["Al", 0.0091, 0.1877, 0.1223], ["Zr", 0.7336, 0.348, 0.7636], ["Zr", 0.0688, 0.3769, 0.3171], ["O", 0.399, 0.6758, 0.385], ["O", 0.7069, 0.4275, 0.3829]]}, "structure_after_r2scan": {"lattice_angstrom": [[11.176, -0.113, 0.036], [-0.113, 11.074, 0.003], [0.036, 0.003, 11.124]], "sites_fractional": [["O", 0.7897, 0.7511, 0.0193], ["Al", 0.032, 0.0283, 0.9556], ["O", 0.5315, 0.3241, 0.7947], ["O", 0.9878, 0.5099, 0.6919], ["Al", 0.0693, 0.8861, 0.195], ["O", 0.0914, 0.1821, 0.9774], ["Al", 0.4429, 0.1972, 0.7497], ["O", 0.8841, 0.3573, 0.8875], ["O", 0.9538, 0.0834, 0.4975], ["Al", 0.8686, 0.8822, 0.7522], ["O", 0.5592, 0.8547, 0.623], ["O", 0.7216, 0.179, 0.8107], ["O", 0.0169, 0.0131, 0.1117], ["O", 0.1709, 0.7467, 0.2812], ["O", 0.3903, 0.6715, 0.6093], ["O", 0.156, 0.1104, 0.5945], ["O", 0.7638, 0.9448, 0.1812], ["O", 0.4961, 0.3784, 0.0961], ["Al", 0.2391, 0.1282, 0.2543], ["Al", 0.1001, 0.8432, 0.7725], ["O", 0.3089, 0.1654, 0.8311], ["O", 0.7118, 0.2678, 0.5693], ["O", 0.1564, 0.3008, 0.4735], ["O", 0.7531, 0.9671, 0.6691], ["O", 0.4004, 0.2246, 0.6008], ["Al", 0.1146, 0.5846, 0.6338], ["Zr", 0.4899, 0.6758, 0.2081], ["O", 0.8029, 0.7454, 0.6724], ["Al", 0.7433, 0.1087, 0.1674], ["Al", 0.271, 0.8564, 0.3475], ["O", 0.3799, 0.8257, 0.2225], ["Al", 0.3359, 0.6996, 0.7534], ["O", 0.6217, 0.692, 0.4883], ["Al", 0.6314, 0.3936, 0.2202], ["Al", 0.4437, 0.937, 0.1336], ["O", 0.9372, 0.334, 0.4474], ["O", 0.6758, 0.0466, 0.0176], ["Al", 0.7036, 0.8107, 0.5673], ["O", 0.1491, 0.3734, 0.8152], ["Zr", 0.1709, 0.6066, 0.1581], ["O", 0.4898, 0.0463, 0.767], ["O", 0.221, 0.431, 0.2301], ["O", 0.1887, 0.5623, 0.497], ["Al", 0.8745, 0.6127, 0.6172], ["O", 0.5738, 0.1095, 0.4703], ["Al", 0.4566, 0.0404, 0.3963], ["O", 0.3576, 0.5758, 0.1299], ["Al", 0.4766, 0.7661, 0.5104], ["O", 0.2043, 0.9723, 0.2472], ["Al", 0.6095, 0.9494, 0.7403], ["Al", 0.7358, 0.5881, 0.0126], ["O", 0.7758, 0.4791, 0.6302], ["O", 0.5731, 0.5362, 0.2701], ["O", 0.7533, 0.9015, 0.4414], ["O", 0.1435, 0.8719, 0.4605], ["Al", 0.0708, 0.9838, 0.5453], ["Al", 0.2117, 0.2594, 0.9073], ["O", 0.9514, 0.8331, 0.3014], ["O", 0.3845, 0.5586, 0.8457], ["O", 0.4159, 0.7946, 0.8588], ["O", 0.4367, 0.4432, 0.5122], ["O", 0.2496, 0.8381, 0.7269], ["Al", 0.492, 0.2096, 0.1859], ["Zr", 0.5042, 0.4555, 0.9262], ["O", 0.3676, 0.9902, 0.0135], ["O", 0.4023, 0.8986, 0.4421], ["O", 0.8513, 0.6203, 0.4498], ["Zr", 0.3282, 0.9691, 0.848], ["O", 0.8974, 0.5639, 0.9958], ["O", 0.0353, 0.5562, 0.2845], ["Al", 0.3379, 0.3915, 0.1327], ["Al", 0.5436, 0.765, 0.9362], ["Al", 0.7093, 0.8911, 0.0388], ["O", 0.9722, 0.7771, 0.8439], ["O", 0.0057, 0.9208, 0.6743], ["O", 0.9521, 0.2642, 0.6786], ["O", 0.7022, 0.7185, 0.2651], ["O", 0.9825, 0.3506, 0.1468], ["O", 0.0571, 0.7649, 0.0881], ["Al", 0.2652, 0.1991, 0.5236], ["Al", 0.8027, 0.3879, 0.5016], ["Al", 0.6952, 0.6001, 0.3764], ["Zr", 0.7657, 0.0862, 0.4842], ["O", 0.4876, 0.0519, 0.2354], ["O", 0.1445, 0.9547, 0.8825], ["O", 0.5734, 0.6248, 0.0081], ["Zr", 0.0328, 0.7032, 0.4048], ["O", 0.681, 0.4847, 0.8813], ["O", 0.6521, 0.8609, 0.8686], ["O", 0.8911, 0.9998, 0.8833], ["O", 0.1426, 0.5636, 0.993], ["O", 0.7427, 0.4561, 0.1144], ["O", 0.0189, 0.6982, 0.5861], ["O", 0.8583, 0.1748, 0.0635], ["Al", 0.9466, 0.7143, 0.9874], ["Al", 0.0242, 0.2243, 0.5455], ["Al", 0.7888, 0.1138, 0.9302], ["Al", 0.9974, 0.3756, 0.7752], ["O", 0.3226, 0.1291, 0.3926], ["O", 0.5033, 0.3053, 0.314], ["O", 0.6468, 0.2341, 0.1643], ["O", 0.5559, 0.8364, 0.0812], ["O", 0.1009, 0.1986, 0.2527], ["O", 0.1966, 0.6146, 0.761], ["O", 0.7866, 0.1314, 0.3216], ["Al", 0.7924, 0.8451, 0.2963], ["Al", 0.2295, 0.505, 0.8789], ["O", 0.3011, 0.3786, 0.9739], ["O", 0.3336, 0.2219, 0.1597], ["Al", 0.8818, 0.411, 0.0429], ["Zr", 0.5399, 0.3083, 0.4842], ["Al", 0.3477, 0.5668, 0.4926], ["Al", 0.0081, 0.1878, 0.1226], ["Zr", 0.7319, 0.3464, 0.7653], ["Zr", 0.0686, 0.3762, 0.3181], ["O", 0.4045, 0.6713, 0.3841], ["O", 0.7032, 0.4257, 0.3876]]}, "run_times": ["r²SCAN and HSE06 on the channel's crystal in our DFT code (8 atoms): 26 s on 16 vCPUs (Intel Xeon).", "melt and quench of the insulator on the channel with PET-MAD, 10 runs (234 atoms): 627 to 1,438 s each on 16 vCPUs (AMD EPYC, Intel Xeon).", "r²SCAN relaxation of the stack in our DFT code, 10 runs (234 atoms): 113 to 273 s each on 16 vCPUs (AMD EPYC, Intel Xeon).", "melt, quench and vibrations of the glass with PET-MAD, on its energy's gradient, 6 runs (117 atoms): 4,792 to 5,523 s each on 4 vCPUs (AMD EPYC).", "r²SCAN relaxation of the glass in our DFT code, 6 runs (117 atoms): 91 to 323 s each on 16 vCPUs (AMD EPYC, Intel Xeon).", "levels of the glass in our DFT code, once with HSE06 and twice with dielectric-dependent PBE0, 6 runs (117 atoms): 148 to 467 s each on 16 vCPUs (AMD EPYC, Intel Xeon)."]}